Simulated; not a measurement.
{"formula": "FeOF", "space_group": "P4_2/m", "property": "electronic permittivity and Born charges", "method": {"name": "HSE06 perturbation theory, with the ions held, on the structure from r²SCAN+U (U = 2.5 eV on Fe), in its magnetic order", "program": "dft", "known_error": "In our tests of HSE06 on 15 magnetic insulators, beside four in which it gave no value or didn't finish, the electronic permittivity was typically 6% from the measured one, and no crystal's mean error was much over 10%, except in two compounds of Eu, whose values were 20 and 51% too high."}, "notes": ["The indices and the reflectance, at normal incidence, hold well below the gap and above the vibrations, and the polarisability is by Clausius and Mossotti's relation. A single permittivity is a mean over directions, and the single index and the reflectance follow from the mean electronic permittivity. The principal indices are listed lowest first, and the birefringence is their spread.", "Tensors have x along a and y in the plane of a and b, and a Born tensor is that of the atom at its site's listed position, with a row for each direction of the field.", "The structure's stability wasn't tested in HSE06.", "The remaining notes are on the crystal's structure and ground state.", "In our tests on oxides, the gap in r²SCAN with a U missed measured ones by 0.5 eV on average, and was about as often too wide as too narrow.", "r²SCAN+U can choose the wrong magnetic order, or give one to a crystal that really has none."], "structure": {"cell": {"a": 6.567, "c": 3.038}, "sites": [["Fe", "4j", 0.2267, 0.2371, 0], ["O", "4j", 0.2596, 0.9515, 0], ["F", "4j", 0.2638, 0.5537, 0]], "relaxed_in": "r²SCAN+U (U = 2.5 eV on Fe)", "starting_structure": "a calculated one from the Materials Project"}, "values": {"electronic_permittivity": 4.0, "refractive_index": 2.0, "principal_refractive_indices": [1.93, 1.93, 2.135], "birefringence": 0.205, "reflectance_below_the_gap": 0.111, "electronic_polarisability_Å3_per_formula_unit": 3.91, "electronic_permittivity_tensor": [[3.73, 0, 0], [0, 3.73, 0], [0, 0, 4.56]], "born_charges_e": [{"site": "Fe", "mean": 3.61, "tensor": [[2.9, -0.01, 0], [0.03, 3.68, 0], [0, 0, 4.24]]}, {"site": "O", "mean": -2.03, "tensor": [[-1.1, 0.06, 0], [0.07, -2.22, 0], [0, 0, -2.77]]}, {"site": "F", "mean": -1.58, "tensor": [[-0.77, 0.04, 0], [-0.01, -2.5, 0], [0, 0, -1.46]]}]}, "ground_state": {"method": "r²SCAN+U", "program": "dft", "energy_above_hull_meV_per_atom": 2, "magnetic_order": "antiferromagnetic"}, "repeats": [{"of": "the electrons' response", "report": ["Electronic permittivity: no result. "]}], "run_times": {"this_property": ["HSE06 single point (12 atoms, 32 k-points, spin-polarised): 11 s on 16 vCPUs (AMD EPYC).", "HSE06 DFPT permittivity and Born charges with their ground state (12 atoms, 32 k-points, further k-points of its own for the field's response, spin-polarised): 3.6 min on 16 vCPUs (Intel Xeon).", "Together these used 61 vCPU-minutes."]}}